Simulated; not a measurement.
{"formula": "Ba3In(BO3)3", "space_group": "R-3", "property": "infrared spectrum", "method": {"name": "r²SCAN, from the harmonic vibrations at Γ and the Born charges", "program": "dft", "known_error": "In our tests of r²SCAN on 200 measured infrared and Raman lines of 41 crystals, half of the frequencies were within 1.6% and nine in ten within 7%, soft ones worst, but no intensity was compared with a measurement."}, "notes": ["By symmetry, the optical modes are 15Ag + 15Eg, seen in Raman spectra alone; and 16Au + 16Eu, seen in infrared spectra alone.", "Only a few kinds of bond are examined in naming a mode's motion, so it may also stretch others.", "The lines are at their harmonic, transverse frequencies. Stability away from Γ wasn't calculated. Intensities are areas, averaged over directions and for a mole of the formula as it's written. A relative one has the largest as 100, and is null where symmetry forbids the line. Brackets give the direction of the field that is absorbed. Only the main shares of the kinetic energy are given.", "The remaining notes are on the crystal's structure and ground state.", "The gap in r²SCAN is typically 20 to 30% too narrow, by our tests."], "caution": "Some of these results are doubtful; see the notes after them.", "structure": {"cell": {"a": 12.781, "c": 9.401}, "sites": [["Ba", "18f", 0.0388, 0.4701, 0.3055], ["In", "3a", 0, 0, 0], ["In", "3b", 0, 0, 0.5], ["B", "18f", 0.0553, 0.1864, 0.235], ["O", "18f", 0.0114, 0.2579, 0.1866], ["O", "18f", 0.032, 0.8834, 0.1451], ["O", "18f", 0.0496, 0.1621, 0.3799]], "relaxed_in": "r²SCAN", "starting_structure": "a calculated one from the Materials Project"}, "values": {"infrared_active_lines": 32, "strongest_line_cm-1": 1183, "its_intensity_km_per_mol": 3771, "total_intensity_km_per_mol": 11913, "highest_polar_longitudinal_frequency_cm-1": 1313, "lines": [{"frequency_cm-1": 76, "symmetry": "Ag", "relative_intensity": null, "raman_active": true, "kinetic_energy": "Ba 97%"}, {"frequency_cm-1": 82, "symmetry": "Eu (⊥ c)", "relative_intensity": 1, "raman_active": false, "kinetic_energy": "Ba 85%"}, {"frequency_cm-1": 84, "symmetry": "Eg", "relative_intensity": null, "raman_active": true, "kinetic_energy": "Ba 97%"}, {"frequency_cm-1": 87, "symmetry": "Au (∥ c)", "relative_intensity": 0, "raman_active": false, "kinetic_energy": "Ba 92%"}, {"frequency_cm-1": 94, "symmetry": "Ag", "relative_intensity": null, "raman_active": true, "kinetic_energy": "Ba 94%"}, {"frequency_cm-1": 99, "symmetry": "Eu (⊥ c)", "relative_intensity": 1, "raman_active": false, "kinetic_energy": "Ba 72%, In 20%"}, {"frequency_cm-1": 105, "symmetry": "Eg", "relative_intensity": null, "raman_active": true, "kinetic_energy": "Ba 94%"}, {"frequency_cm-1": 114, "symmetry": "Au (∥ c)", "relative_intensity": 2, "raman_active": false, "kinetic_energy": "In 47%, Ba 41%"}, {"frequency_cm-1": 119, "symmetry": "Au (∥ c)", "relative_intensity": 0, "raman_active": false, "kinetic_energy": "Ba 71%, In 17%"}, {"frequency_cm-1": 123, "symmetry": "Ag", "relative_intensity": null, "raman_active": true, "kinetic_energy": "Ba 97%"}, {"frequency_cm-1": 131, "symmetry": "Eu (⊥ c)", "relative_intensity": 0, "raman_active": false, "kinetic_energy": "In 63%, O 21%"}, {"frequency_cm-1": 135, "symmetry": "Eg", "relative_intensity": null, "raman_active": true, "kinetic_energy": "Ba 97%"}, {"frequency_cm-1": 153, "symmetry": "Au (∥ c)", "relative_intensity": 0, "raman_active": false, "kinetic_energy": "In 48%, O 36%"}, {"frequency_cm-1": 160, "symmetry": "Ag", "relative_intensity": null, "raman_active": true, "kinetic_energy": "O 90%"}, {"frequency_cm-1": 160, "symmetry": "Eu (⊥ c)", "relative_intensity": 11, "raman_active": false, "kinetic_energy": "Ba 56%, O 23%, In 18%"}, {"frequency_cm-1": 185, "symmetry": "Eg", "relative_intensity": null, "raman_active": true, "kinetic_energy": "O 82%", "motion": "shifts BO₃ groups"}, {"frequency_cm-1": 186, "symmetry": "Au (∥ c)", "relative_intensity": 1, "raman_active": false, "kinetic_energy": "O 62%, In 17%"}, {"frequency_cm-1": 188, "symmetry": "Eu (⊥ c)", "relative_intensity": 14, "raman_active": false, "kinetic_energy": "O 68%, In 21%"}, {"frequency_cm-1": 191, "symmetry": "Ag", "relative_intensity": null, "raman_active": true, "kinetic_energy": "O 90%"}, {"frequency_cm-1": 197, "symmetry": "Eg", "relative_intensity": null, "raman_active": true, "kinetic_energy": "O 91%", "motion": "turns BO₃ groups"}, {"frequency_cm-1": 202, "symmetry": "Au (∥ c)", "relative_intensity": 5, "raman_active": false, "kinetic_energy": "O 84%"}, {"frequency_cm-1": 205, "symmetry": "Eu (⊥ c)", "relative_intensity": 14, "raman_active": false, "kinetic_energy": "O 83%", "motion": "shifts BO₃ groups"}, {"frequency_cm-1": 208, "symmetry": "Eu (⊥ c)", "relative_intensity": 3, "raman_active": false, "kinetic_energy": "O 85%", "motion": "turns BO₃ groups"}, {"frequency_cm-1": 209, "symmetry": "Ag", "relative_intensity": null, "raman_active": true, "kinetic_energy": "O 88%"}, {"frequency_cm-1": 213, "symmetry": "Eg", "relative_intensity": null, "raman_active": true, "kinetic_energy": "O 92%", "motion": "turns BO₃ groups"}, {"frequency_cm-1": 228, "symmetry": "Au (∥ c)", "relative_intensity": 6, "raman_active": false, "kinetic_energy": "O 83%"}, {"frequency_cm-1": 239, "symmetry": "Au (∥ c)", "relative_intensity": 13, "raman_active": false, "kinetic_energy": "O 67%, In 25%"}, {"frequency_cm-1": 246, "symmetry": "Eg", "relative_intensity": null, "raman_active": true, "kinetic_energy": "O 88%", "motion": "shifts BO₃ groups"}, {"frequency_cm-1": 251, "symmetry": "Ag", "relative_intensity": null, "raman_active": true, "kinetic_energy": "O 86%", "motion": "shifts BO₃ groups"}, {"frequency_cm-1": 261, "symmetry": "Eu (⊥ c)", "relative_intensity": 3, "raman_active": false, "kinetic_energy": "O 73%", "motion": "shifts BO₃ groups"}, {"frequency_cm-1": 270, "symmetry": "Eg", "relative_intensity": null, "raman_active": true, "kinetic_energy": "O 83%, B 16%", "motion": "shifts BO₃ groups"}, {"frequency_cm-1": 284, "symmetry": "Eg", "relative_intensity": null, "raman_active": true, "kinetic_energy": "O 99%", "motion": "turns BO₃ groups"}, {"frequency_cm-1": 316, "symmetry": "Eu (⊥ c)", "relative_intensity": 7, "raman_active": false, "kinetic_energy": "O 80%", "motion": "stretches In–O"}, {"frequency_cm-1": 326, "symmetry": "Eu (⊥ c)", "relative_intensity": 4, "raman_active": false, "kinetic_energy": "O 80%, In 16%", "motion": "stretches In–O"}, {"frequency_cm-1": 328, "symmetry": "Au (∥ c)", "relative_intensity": 2, "raman_active": false, "kinetic_energy": "O 83%"}, {"frequency_cm-1": 331, "symmetry": "Ag", "relative_intensity": null, "raman_active": true, "kinetic_energy": "O 89%"}, {"frequency_cm-1": 373, "symmetry": "Au (∥ c)", "relative_intensity": 1, "raman_active": false, "kinetic_energy": "O 89%", "motion": "turns BO₃ groups"}, {"frequency_cm-1": 405, "symmetry": "Ag", "relative_intensity": null, "raman_active": true, "kinetic_energy": "O 91%", "motion": "turns BO₃ groups"}, {"frequency_cm-1": 562, "symmetry": "Eg", "relative_intensity": null, "raman_active": true, "kinetic_energy": "O 91%", "motion": "bends BO₃ groups"}, {"frequency_cm-1": 564, "symmetry": "Eu (⊥ c)", "relative_intensity": 1, "raman_active": false, "kinetic_energy": "O 90%", "motion": "bends BO₃ groups"}, {"frequency_cm-1": 565, "symmetry": "Au (∥ c)", "relative_intensity": 0, "raman_active": false, "kinetic_energy": "O 92%", "motion": "bends BO₃ groups"}, {"frequency_cm-1": 570, "symmetry": "Ag", "relative_intensity": null, "raman_active": true, "kinetic_energy": "O 91%", "motion": "bends BO₃ groups"}, {"frequency_cm-1": 592, "symmetry": "Au (∥ c)", "relative_intensity": 0, "raman_active": false, "kinetic_energy": "O 90%", "motion": "bends BO₃ groups"}, {"frequency_cm-1": 594, "symmetry": "Eg", "relative_intensity": null, "raman_active": true, "kinetic_energy": "O 91%", "motion": "bends BO₃ groups"}, {"frequency_cm-1": 595, "symmetry": "Ag", "relative_intensity": null, "raman_active": true, "kinetic_energy": "O 89%", "motion": "bends BO₃ groups"}, {"frequency_cm-1": 604, "symmetry": "Eu (⊥ c)", "relative_intensity": 0, "raman_active": false, "kinetic_energy": "O 90%", "motion": "bends BO₃ groups"}, {"frequency_cm-1": 753, "symmetry": "Eu (⊥ c)", "relative_intensity": 17, "raman_active": false, "kinetic_energy": "B 79%, O 21%", "motion": "bends BO₃ groups"}, {"frequency_cm-1": 758, "symmetry": "Au (∥ c)", "relative_intensity": 0, "raman_active": false, "kinetic_energy": "B 78%, O 22%", "motion": "bends BO₃ groups"}, {"frequency_cm-1": 763, "symmetry": "Eg", "relative_intensity": null, "raman_active": true, "kinetic_energy": "B 78%, O 22%", "motion": "bends BO₃ groups"}, {"frequency_cm-1": 766, "symmetry": "Ag", "relative_intensity": null, "raman_active": true, "kinetic_energy": "B 77%, O 23%", "motion": "bends BO₃ groups"}, {"frequency_cm-1": 914, "symmetry": "Au (∥ c)", "relative_intensity": 0, "raman_active": false, "kinetic_energy": "O 98%", "motion": "stretches B–O symmetrically"}, {"frequency_cm-1": 915, "symmetry": "Eg", "relative_intensity": null, "raman_active": true, "kinetic_energy": "O 99%", "motion": "stretches B–O symmetrically"}, {"frequency_cm-1": 918, "symmetry": "Eu (⊥ c)", "relative_intensity": 0, "raman_active": false, "kinetic_energy": "O 99%", "motion": "stretches B–O symmetrically"}, {"frequency_cm-1": 922, "symmetry": "Ag", "relative_intensity": null, "raman_active": true, "kinetic_energy": "O 99%", "motion": "stretches B–O symmetrically"}, {"frequency_cm-1": 1167, "symmetry": "Eg", "relative_intensity": null, "raman_active": true, "kinetic_energy": "B 76%, O 24%", "motion": "stretches B–O antisymmetrically"}, {"frequency_cm-1": 1183, "symmetry": "Au (∥ c)", "relative_intensity": 100, "raman_active": false, "kinetic_energy": "B 76%, O 24%", "motion": "stretches B–O antisymmetrically"}, {"frequency_cm-1": 1205, "symmetry": "Eu (⊥ c)", "relative_intensity": 24, "raman_active": false, "kinetic_energy": "B 74%, O 26%", "motion": "stretches B–O antisymmetrically"}, {"frequency_cm-1": 1253, "symmetry": "Eg", "relative_intensity": null, "raman_active": true, "kinetic_energy": "B 74%, O 26%", "motion": "stretches B–O antisymmetrically"}, {"frequency_cm-1": 1263, "symmetry": "Eu (⊥ c)", "relative_intensity": 80, "raman_active": false, "kinetic_energy": "B 73%, O 27%", "motion": "stretches B–O antisymmetrically"}, {"frequency_cm-1": 1270, "symmetry": "Au (∥ c)", "relative_intensity": 4, "raman_active": false, "kinetic_energy": "B 74%, O 26%", "motion": "stretches B–O antisymmetrically"}, {"frequency_cm-1": 1275, "symmetry": "Ag", "relative_intensity": null, "raman_active": true, "kinetic_energy": "B 73%, O 27%", "motion": "stretches B–O antisymmetrically"}, {"frequency_cm-1": 1277, "symmetry": "Ag", "relative_intensity": null, "raman_active": true, "kinetic_energy": "B 71%, O 29%", "motion": "stretches B–O antisymmetrically"}]}, "ground_state": {"method": "r²SCAN", "program": "dft", "energy_above_hull_meV_per_atom": 0, "magnetic_order": "none"}, "notes_on_the_results": {"notes": ["The second strongest line, at 1263 cm⁻¹, is 80% as strong as the strongest, so a small error could make them change places.", "The Born charges, as means over directions and each element's atoms, are 2.71 for Ba, 3.35 for In, 2.05 for B and −1.96 for O. A line's dipole needn't follow from the mean Born charges, since their principal values run from 0.56 to 2.88 for B and from −2.85 to −1.40 for O."]}, "run_times": {"this_property": ["r²SCAN DFPT Γ-point phonons, permittivity and Born charges with their ground state (32 atoms, 3×3×3 k-mesh, further k-points of its own for the field's response): 77 s on 16 vCPUs (AMD EPYC)."]}}